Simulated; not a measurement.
{"material": "amorphous Ta₀.₉La₀.₁O₂.₄ on monolayer MoS₂", "family": "amorphous insulators on monolayer channels", "design": {"channel": "MoS2", "host": "Ta", "guest": "La", "share": 0.1, "nitrogen": 0}, "what": "one periodic stack of amorphous Ta₀.₉La₀.₁O₂.₄ and monolayer MoS₂, with two interfaces", "formula": "La3Mo12Ta27H8O76S24", "method": "A stack is periodic, with one perfect trigonal prismatic sheet of 12 formula units between the two faces of a film of the insulator. The film was melted and quenched alone by the learned potential PET-MAD, with every mass set to 25 u, and four hydrogens on each face, which extra anions balance (two H₂O in an oxide). Restraints kept it within 21 Å, the anions apart, and each hydrogen on an anion near its face. That potential, with D3's dispersion, laid the sheet on the film and set the stack's height. Then r²SCAN+rVV10 relaxed its atoms for up to about eight steps at Γ, and r²SCAN at one other k-point lined up the sheet and the film's middle by the potentials at their atoms. The insulator's edges are medians over 6 cells of the glass alone, which PET-MAD quenched and r²SCAN relaxed. They are from PBE0 with 1/ε∞ of exact exchange, in one snapshot of PET-MAD's zero-point and 300 K vibrations. The sheet is cut from the 2H crystal, as r²SCAN+rVV10 relaxes that. Its edges are the free sheet's in HSE06, each moved as spin–orbit coupling moves r²SCAN's. The code is our DFT code, but for the crystal, the spin–orbit shifts and the glass's ε∞, which are VASP's.", "check_against_measurements": {"summary": "This method failed its check, against 20 barriers for holes by photoemission on MoS₂ and WS₂ of one or more layers. A change of insulator was 1.31 eV off (root mean square), where 0.5 was allowed and predicting no change gives 1.28. The values were 1.0 eV off, and the worst, one each of TiO₂ and ZnO, 2.5 eV. Three changes of channel on silica were 0.95 eV off, against 0.57. Six conduction edges by internal photoemission were from 0.4 eV too low to 1.4 eV too high. These figures are from before hydrogen was tethered to the anions in the melt. The channel's gap, which the barrier for electrons subtracts, is unchecked, as are the density, the permittivity and the bonds.", "properties": {}}, "caveats": ["The barriers rest on the dipoles of the film's faces, which the potential and the assumed amount of hydrogen set, and the standard errors leave that out. The potential feels no long-range field, and nothing keeps a film unpolarised. So a stack's barriers are for the film's middle, between faces whose own can differ by 2 eV. An insulator that is grown on a sheet may meet it quite differently, and its screening of the sheet's gap isn't included.", "A stack has a gap if r²SCAN gives it over 0.3 eV at its one k-point. The others are averaged in, and the mean is unsound if they are the majority.", "By our own rule, a cell is partly crystallised if its cations' strongest Bragg peak is over half a perfect crystal's. Glassy ones have 0.15 to 0.4 of it, and some lie between.", "The hybrid's gaps of these glasses can miss those of real films by about 2 eV either way. Silica's is 9.9 eV against a measured 8.9 (Afanas'ev and Stesmans, 2000).", "The quick quench leaves defects in some films, such as molecules of water, or silicon with under four anions."], "this_stack": {"electron_barrier_ev": 1.485, "hole_barrier_ev": 1.999, "r2scan_gap_at_one_k_point_ev": 2.143}, "mean_of_all_stacks": {"electron_barrier_ev": 1.237, "hole_barrier_ev": 2.247, "percent_with_a_gap": 100.0}, "partly_crystallised": false, "strongest_bragg_peak_of_the_cations": 0.36, "closest_pair_across_without_hydrogen": {"atoms": "S–O", "angstrom": 3.04}, "hydrogens_on_no_anion": 0, "oxygens_with_two_or_more_hydrogens": 1, "quench_ps": 14.1, "structure_from_learned_potential": {"lattice_angstrom": [[11.0, 0.0, 0.0], [-5.5, 9.526, 0.0], [0.0, 0.0, 26.507]], "sites_fractional": [["Mo", 0.1738, 0.6634, 0.0577], ["S", 0.8406, 0.3299, 0.9991], ["S", 0.8401, 0.3303, 0.1162], ["Mo", 0.3414, 0.9971, 0.0581], ["S", 0.0069, 0.6635, 0.999], ["S", 0.0061, 0.6628, 0.116], ["Mo", 0.1734, 0.1632, 0.0579], ["S", 0.8395, 0.8294, 0.9993], ["S", 0.8403, 0.8306, 0.1165], ["Mo", 0.3407, 0.4983, 0.0582], ["S", 0.0072, 0.164, 0.9992], ["S", 0.0068, 0.164, 0.1164], ["Mo", 0.5069, 0.83, 0.0579], ["S", 0.1739, 0.4967, 0.9993], ["S", 0.1734, 0.4971, 0.1166], ["Mo", 0.5082, 0.3303, 0.0581], ["S", 0.1752, 0.9969, 0.9996], ["S", 0.1739, 0.9969, 0.1163], ["Mo", 0.6731, 0.6632, 0.0581], ["S", 0.3412, 0.3318, 0.0004], ["S", 0.3407, 0.3307, 0.1165], ["Mo", 0.8401, 0.9967, 0.0577], ["S", 0.5072, 0.6639, 0.9995], ["S", 0.507, 0.6643, 0.1167], ["Mo", 0.6737, 0.1635, 0.0577], ["S", 0.3408, 0.8308, 0.9993], ["S", 0.3404, 0.8302, 0.1166], ["Mo", 0.84, 0.4963, 0.0576], ["S", 0.5072, 0.1634, 0.9993], ["S", 0.5077, 0.1638, 0.1167], ["Mo", 0.0066, 0.8298, 0.0577], ["S", 0.6737, 0.4972, 0.9993], ["S", 0.6744, 0.497, 0.1166], ["Mo", 0.0069, 0.3304, 0.0579], ["S", 0.6734, 0.9966, 0.9991], ["S", 0.6736, 0.9973, 0.1163], ["Ta", 0.9868, 0.2206, 0.5184], ["La", 0.3202, 0.2947, 0.4861], ["Ta", 0.1252, 0.4716, 0.3924], ["O", 0.5593, 0.8174, 0.4179], ["O", 0.9297, 0.4647, 0.7068], ["Ta", 0.8111, 0.2322, 0.4049], ["O", 0.312, 0.0552, 0.4979], ["O", 0.8026, 0.0721, 0.4683], ["O", 0.9846, 0.3136, 0.4426], ["O", 0.5907, 0.7641, 0.7229], ["O", 0.5901, 0.0264, 0.7165], ["Ta", 0.6288, 0.4089, 0.6685], ["O", 0.0791, 0.0854, 0.3712], ["O", 0.7595, 0.568, 0.7051], ["O", 0.7808, 0.8082, 0.5897], ["O", 0.0106, 0.9897, 0.9074], ["Ta", 0.2151, 0.8964, 0.549], ["Ta", 0.9483, 0.9472, 0.6184], ["O", 0.5751, 0.8448, 0.6219], ["O", 0.9007, 0.6432, 0.3458], ["Ta", 0.5079, 0.0569, 0.3506], ["O", 0.8388, 0.0951, 0.3719], ["O", 0.3272, 0.0084, 0.6031], ["O", 0.3786, 0.5968, 0.5909], ["O", 0.3338, 0.4693, 0.7543], ["O", 0.0975, 0.4404, 0.6265], ["Ta", 0.2875, 0.9295, 0.4402], ["O", 0.5656, 0.9346, 0.3216], ["Ta", 0.7718, 0.4328, 0.333], ["Ta", 0.5259, 0.1244, 0.7635], ["O", 0.4867, 0.7103, 0.8187], ["O", 0.1059, 0.5963, 0.4298], ["O", 0.8516, 0.5032, 0.2683], ["O", 0.0185, 0.2591, 0.7142], ["O", 0.6127, 0.0987, 0.4214], ["O", 0.4182, 0.2169, 0.79], ["O", 0.132, 0.807, 0.4835], ["O", 0.574, 0.5593, 0.5257], ["Ta", 0.2401, 0.6329, 0.625], ["O", 0.8196, 0.7429, 0.2474], ["O", 0.0875, 0.9045, 0.2957], ["O", 0.9594, 0.8173, 0.6646], ["O", 0.2569, 0.6955, 0.7758], ["O", 0.0588, 0.1178, 0.4735], ["Ta", 0.6566, 0.9217, 0.6824], ["Ta", 0.4597, 0.7561, 0.356], ["Ta", 0.2142, 0.0443, 0.3427], ["O", 0.6399, 0.3294, 0.5275], ["O", 0.8621, 0.6231, 0.522], ["O", 0.6094, 0.0594, 0.5393], ["Ta", 0.4004, 0.6549, 0.7542], ["O", 0.791, 0.4082, 0.4068], ["O", 0.4961, 0.3963, 0.4249], ["O", 0.9672, 0.1042, 0.574], ["O", 0.3178, 0.0055, 0.7343], ["Ta", 0.9547, 0.7129, 0.2778], ["O", 0.6768, 0.2111, 0.8105], ["O", 0.1647, 0.3616, 0.5218], ["Ta", 0.9467, 0.3317, 0.6709], ["O", 0.3399, 0.2736, 0.5702], ["La", 0.927, 0.6653, 0.4373], ["O", 0.6103, 0.5471, 0.6172], ["Ta", 0.6917, 0.2232, 0.5754], ["O", 0.7759, 0.4472, 0.6142], ["O", 0.1535, 0.1028, 0.6519], ["O", 0.8711, 0.2947, 0.5432], ["O", 0.506, 0.6128, 0.3464], ["Ta", 0.5927, 0.9346, 0.4787], ["O", 0.4043, 0.7244, 0.269], ["O", 0.5481, 0.2332, 0.6215], ["O", 0.2425, 0.7464, 0.5697], ["O", 0.3134, 0.208, 0.8907], ["O", 0.265, 0.6157, 0.3503], ["O", 0.3414, 0.6824, 0.6845], ["Ta", 0.5718, 0.6852, 0.5784], ["O", 0.6878, 0.2246, 0.3351], ["Ta", 0.2475, 0.8617, 0.7834], ["O", 0.9607, 0.3807, 0.3518], ["O", 0.1073, 0.6826, 0.6544], ["O", 0.1798, 0.8979, 0.8438], ["O", 0.061, 0.904, 0.5703], ["O", 0.441, 0.9603, 0.807], ["O", 0.8567, 0.8423, 0.4238], ["Ta", 0.7036, 0.5077, 0.5549], ["Ta", 0.3385, 0.1788, 0.6249], ["Ta", 0.9315, 0.0281, 0.4181], ["O", 0.1371, 0.8859, 0.3924], ["O", 0.3734, 0.1016, 0.3965], ["Ta", 0.4321, 0.4181, 0.3654], ["O", 0.7776, 0.1941, 0.6375], ["O", 0.3156, 0.2489, 0.3293], ["O", 0.6262, 0.2854, 0.7178], ["O", 0.2663, 0.4078, 0.4024], ["O", 0.3999, 0.8761, 0.481], ["O", 0.606, 0.4321, 0.3305], ["O", 0.4231, 0.3241, 0.6778], ["Ta", 0.9634, 0.6674, 0.697], ["Ta", 0.1487, 0.0497, 0.864], ["La", 0.211, 0.2262, 0.7373], ["O", 0.3774, 0.047, 0.304], ["O", 0.8474, 0.9894, 0.6715], ["O", 0.5963, 0.8053, 0.5209], ["O", 0.0515, 0.7556, 0.7556], ["O", 0.3735, 0.8724, 0.384], ["O", 0.0953, 0.7127, 0.2348], ["O", 0.0968, 0.1057, 0.8066], ["H", 0.4378, 0.8134, 0.2528], ["H", 0.3034, 0.6727, 0.2639], ["H", 0.7874, 0.7517, 0.2146], ["H", 0.0619, 0.6311, 0.2134], ["H", 0.7572, 0.3, 0.8021], ["H", 0.5114, 0.799, 0.8341], ["H", 0.4584, 0.2809, 0.818], ["H", 0.3281, 0.2534, 0.923]]}, "structure_after_r2scan": {"lattice_angstrom": [[11.0, 0.0, 0.0], [-5.5, 9.526, 0.0], [0.0, 0.0, 26.507]], "sites_fractional": [["Mo", 0.1574, 0.6708, 0.0683], ["S", 0.8239, 0.3372, 0.0094], ["S", 0.8239, 0.3377, 0.1273], ["Mo", 0.3241, 0.0042, 0.0689], ["S", 0.9908, 0.6708, 0.0092], ["S", 0.9907, 0.6703, 0.127], ["Mo", 0.1567, 0.1701, 0.0684], ["S", 0.8239, 0.8373, 0.0092], ["S", 0.824, 0.8384, 0.1266], ["Mo", 0.324, 0.5044, 0.0685], ["S", 0.991, 0.1711, 0.0092], ["S", 0.9902, 0.1705, 0.1272], ["Mo", 0.4908, 0.8374, 0.0683], ["S", 0.1573, 0.5041, 0.0095], ["S", 0.1571, 0.5041, 0.1274], ["Mo", 0.4909, 0.3374, 0.0685], ["S", 0.1582, 0.0039, 0.0098], ["S", 0.1566, 0.0035, 0.1276], ["Mo", 0.6571, 0.6705, 0.0684], ["S", 0.3237, 0.3372, 0.0098], ["S", 0.3237, 0.3372, 0.1273], ["Mo", 0.824, 0.0047, 0.0679], ["S", 0.4906, 0.6707, 0.0094], ["S", 0.4908, 0.6709, 0.1273], ["Mo", 0.6573, 0.1709, 0.0684], ["S", 0.324, 0.838, 0.0095], ["S", 0.3244, 0.8371, 0.1274], ["Mo", 0.8239, 0.5041, 0.0682], ["S", 0.4903, 0.1705, 0.0096], ["S", 0.4911, 0.1712, 0.1276], ["Mo", 0.9908, 0.8374, 0.0681], ["S", 0.657, 0.5039, 0.0094], ["S", 0.6576, 0.5041, 0.1273], ["Mo", 0.9905, 0.3373, 0.0684], ["S", 0.657, 0.0044, 0.0092], ["S", 0.6575, 0.0042, 0.1271], ["Ta", 0.9933, 0.2205, 0.515], ["La", 0.3351, 0.3082, 0.4846], ["Ta", 0.1329, 0.47, 0.3897], ["O", 0.567, 0.8143, 0.4131], ["O", 0.9277, 0.4602, 0.7035], ["Ta", 0.8171, 0.2293, 0.4018], ["O", 0.321, 0.0525, 0.4938], ["O", 0.8093, 0.0713, 0.4645], ["O", 0.9923, 0.3103, 0.4389], ["O", 0.5901, 0.7651, 0.7179], ["O", 0.5898, 0.0257, 0.7129], ["Ta", 0.6263, 0.4036, 0.6657], ["O", 0.0846, 0.0784, 0.3652], ["O", 0.7555, 0.5629, 0.7027], ["O", 0.7823, 0.807, 0.5843], ["O", 0.0254, 0.9931, 0.9081], ["Ta", 0.2185, 0.8973, 0.5453], ["Ta", 0.948, 0.9444, 0.6144], ["O", 0.5764, 0.8442, 0.6165], ["O", 0.9059, 0.6413, 0.3413], ["Ta", 0.5162, 0.0542, 0.3465], ["O", 0.8483, 0.0957, 0.3684], ["O", 0.33, 0.0001, 0.6011], ["O", 0.378, 0.5955, 0.5871], ["O", 0.3322, 0.4706, 0.7478], ["O", 0.0971, 0.4364, 0.6235], ["Ta", 0.2947, 0.9259, 0.4366], ["O", 0.5772, 0.9341, 0.3181], ["Ta", 0.7785, 0.429, 0.3295], ["Ta", 0.5243, 0.1208, 0.761], ["O", 0.4827, 0.7096, 0.8131], ["O", 0.1144, 0.5957, 0.4268], ["O", 0.8677, 0.4937, 0.266], ["O", 0.0153, 0.254, 0.7109], ["O", 0.6192, 0.0947, 0.4176], ["O", 0.4163, 0.2127, 0.7893], ["O", 0.1369, 0.8074, 0.4792], ["O", 0.567, 0.5465, 0.523], ["Ta", 0.2367, 0.6309, 0.6205], ["O", 0.8626, 0.7296, 0.2314], ["O", 0.1033, 0.8981, 0.2895], ["O", 0.9532, 0.8082, 0.6588], ["O", 0.252, 0.6935, 0.7695], ["O", 0.0699, 0.1213, 0.47], ["Ta", 0.6556, 0.9225, 0.6775], ["Ta", 0.4656, 0.7532, 0.3506], ["Ta", 0.2233, 0.0398, 0.3381], ["O", 0.6433, 0.3297, 0.5242], ["O", 0.863, 0.6224, 0.5179], ["O", 0.6116, 0.0554, 0.5341], ["Ta", 0.3987, 0.6564, 0.7486], ["O", 0.799, 0.4068, 0.4032], ["O", 0.5035, 0.3905, 0.4199], ["O", 0.9712, 0.1044, 0.5706], ["O", 0.3168, 0.0063, 0.7301], ["Ta", 0.9805, 0.7028, 0.2748], ["O", 0.6717, 0.2072, 0.8088], ["O", 0.1692, 0.3655, 0.5187], ["Ta", 0.9455, 0.3277, 0.6675], ["O", 0.3288, 0.2542, 0.5678], ["La", 0.9337, 0.6642, 0.4337], ["O", 0.6096, 0.547, 0.6143], ["Ta", 0.6924, 0.2184, 0.5702], ["O", 0.7785, 0.4497, 0.6117], ["O", 0.1512, 0.0933, 0.6507], ["O", 0.8723, 0.2914, 0.5385], ["O", 0.513, 0.6105, 0.3413], ["Ta", 0.5991, 0.9288, 0.4735], ["O", 0.4019, 0.7276, 0.2664], ["O", 0.5495, 0.2332, 0.617], ["O", 0.2383, 0.7405, 0.5642], ["O", 0.3265, 0.2042, 0.8926], ["O", 0.2714, 0.612, 0.3471], ["O", 0.3433, 0.6904, 0.679], ["Ta", 0.5708, 0.6823, 0.5755], ["O", 0.6983, 0.2221, 0.3324], ["Ta", 0.2433, 0.8598, 0.7786], ["O", 0.9705, 0.3803, 0.3487], ["O", 0.1016, 0.6763, 0.6496], ["O", 0.1798, 0.8973, 0.8395], ["O", 0.0654, 0.908, 0.5659], ["O", 0.4372, 0.9536, 0.8022], ["O", 0.8682, 0.8455, 0.4216], ["Ta", 0.7068, 0.5077, 0.5524], ["Ta", 0.3359, 0.1683, 0.6235], ["Ta", 0.9437, 0.031, 0.4145], ["O", 0.1465, 0.881, 0.3867], ["O", 0.3807, 0.0968, 0.3919], ["Ta", 0.4388, 0.4153, 0.361], ["O", 0.7765, 0.1907, 0.6329], ["O", 0.3232, 0.2458, 0.3259], ["O", 0.6239, 0.2814, 0.7147], ["O", 0.2755, 0.4067, 0.3994], ["O", 0.4056, 0.8691, 0.4755], ["O", 0.613, 0.4288, 0.3256], ["O", 0.4212, 0.3189, 0.6746], ["Ta", 0.9586, 0.6617, 0.693], ["Ta", 0.1587, 0.0526, 0.8635], ["La", 0.2109, 0.2244, 0.7362], ["O", 0.3889, 0.0485, 0.2994], ["O", 0.8463, 0.9862, 0.667], ["O", 0.598, 0.7976, 0.516], ["O", 0.0478, 0.7563, 0.7506], ["O", 0.3809, 0.8696, 0.3787], ["O", 0.1354, 0.6847, 0.2487], ["O", 0.1065, 0.1178, 0.8081], ["H", 0.4607, 0.8117, 0.2473], ["H", 0.3052, 0.7076, 0.2609], ["H", 0.8752, 0.8097, 0.2121], ["H", 0.1003, 0.5915, 0.2351], ["H", 0.7532, 0.2986, 0.8042], ["H", 0.5116, 0.7986, 0.8292], ["H", 0.4543, 0.2692, 0.8195], ["H", 0.332, 0.2459, 0.925]]}, "definitions": "The barrier for holes is the channel's valence edge less the insulator's, and that for electrons is the insulator's conduction edge less the channel's. By our own rule, the glass's valence edge passes over one filled level for every 20 anions, which in oxides usually puts it 0.2 to 0.7 eV under the highest, and with nitrogen can put it further. Its conduction edge passes over up to as many empty levels that are spread over fewer than ten atoms.", "run_times": ["r²SCAN and HSE06 on the channel in our DFT code, 2 runs (3 to 12 atoms): 8 to 30 s each on 16 vCPUs (AMD EPYC, Intel Xeon).", "melt, quench and vibrations of the glass with PET-MAD, 6 runs (102 atoms): 1,970 to 2,643 s each on 4 vCPUs (AMD EPYC).", "r²SCAN relaxation of the glass in our DFT code, 6 runs (102 atoms): 142 to 890 s each on 16 vCPUs (AMD EPYC, Intel Xeon).", "levels of the glass in our DFT code, once with HSE06 and twice with dielectric-dependent PBE0, 6 runs (102 atoms): 246 to 553 s each on 16 vCPUs (AMD EPYC).", "melt and quench of the film with PET-MAD, 16 runs (114 atoms): 677 to 2,527 s each on 4 vCPUs (AMD EPYC, Intel Xeon).", "relaxation of the sheet on the film with PET-MAD and D3, 16 runs (150 atoms): 354 to 750 s each on 4 vCPUs (AMD EPYC).", "r²SCAN+rVV10 relaxation of the stack in our DFT code, 16 runs (150 atoms): 63 to 152 s each on 16 vCPUs (AMD EPYC, Intel Xeon)."]}